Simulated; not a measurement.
{"formula": "Ca2ZnN2", "space_group": "I4/mmm", "property": "band gap under pressure", "method": {"name": "r²SCAN, from cells of slightly less and more volume with the shape and atoms relaxed, at 0 K", "program": "dft", "known_error": "In our tests of r²SCAN on nine mostly stiff crystals without moments, the gap's dE/d ln V was on average 1.0 eV from the measured one and its dE/dP 7 meV per GPa, though a soft crystal's error per GPa can be many times that."}, "caution": "Some of these results are doubtful; see the notes after them.", "structure": {"cell": {"a": 3.572, "c": 12.503}, "sites": [["Ca", "4e", 0, 0, 0.3369], ["Zn", "2a", 0, 0, 0], ["N", "4e", 0, 0, 0.1456]], "relaxed_in": "r²SCAN", "starting_structure": "a measured one from the Crystallography Open Database"}, "values": {"gap_slope_with_pressure_meV_per_GPa": -26.2, "gap_slope_with_log_volume_eV": 2.26, "least_direct_gap_slope_with_log_volume_eV": -0.79, "hydrostatic_bulk_modulus_GPa": 86.6}, "ground_state": {"method": "r²SCAN", "program": "dft", "energy_above_hull_meV_per_atom": 0, "band_gap_eV": 1.01, "magnetic_order": "none"}, "notes_on_the_results": {"notes": ["With 2% less and more volume (steps of 0.02 in ln V), and the shape and atoms relaxed, the pressure changes by +1.81 and −1.65 GPa, which is a bulk modulus of 86.6 GPa. Each 1% of volume changes a by 0.39% and c by 0.21%.", "The r²SCAN gap changes by −46 meV when squeezed and by +44 meV when stretched, so dE/d ln V is 2.26 eV and dE/dP is −26.2 meV per GPa.", "The least direct gap changes by +14 meV when squeezed and by −17 meV when stretched, so its dE/d ln V is −0.79 eV and its dE/dP is 9.1 meV per GPa.", "A slope of under 1 eV in the volume is within the method's error, so even its sign is unsure.", "The remaining notes are on the crystal's structure and ground state.", "At its size, the gap in r²SCAN is typically 20 to 40% too narrow, by our tests, and can be under half the real one."]}, "run_times": {"this_property": ["r²SCAN relaxation in a fixed cell, 5 runs (5 atoms, 512 k-points): from 7 s (1 step) to 18 s (5 steps) on 4 vCPUs (AMD EPYC), summing to 70 s.", "r²SCAN single point with band energies, 3 runs (5 atoms, bands at 51 k-points): from 3 s (147 k-points) to 4 s (288 k-points) on 4 vCPUs (AMD EPYC), summing to 10 s.", "Together these used 5.3 vCPU-minutes."]}}